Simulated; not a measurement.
{"material": "amorphous SiO₂/largely crystalline HfO₂ with an oxide layer of 50% Dy and 50% Li", "family": "dipole layers between amorphous silica and largely crystalline hafnia", "design": {"dopant": "Li", "codopant": "Dy", "share": 50}, "added_cations_1e14_per_cm2": {"Dy": 3.63, "Li": 3.63}, "method": "Learned potentials made this structure. NEP89 quenched the two films, and PET-MAD relaxed them, and then, with every mass set to 25 u, melted the middle of the stack at 5000 K, held it at 3200 K for 4.5 ps, cooled it to 1400 K in 9 ps and then to 100 K, and relaxed it. r²SCAN in our DFT code at 500 eV (PAW, Γ point, dipole correction) then relaxed it for up to 12 steps, towards 0.12 eV/Å. Atoms tagged 0 stayed where the potentials put them, and those tagged 2 moved as one body. The undoped stacks' and crystalline oxides' values were calculated beforehand in our DFT code, with the same PAW files. A threshold shift is the vacuum step of a blank, which is the same stack with a layer of HfO₂, less this stack's. The learned potential is poor for open 4f shells, so it melted Y in place of Dy, and only the DFT relaxation tells the two apart. There Dy is trivalent, with its 4f electrons held in the core, so their levels are left out of the gap.", "check_against_measurements": "This method missed its check: for six elements, differences between mean shifts were 0.32 V off, where 0.25 was allowed and predicting no change gives 0.44. That supports a large change's direction, and not its size. The other quantities are unchecked. Measured with Dy alone, in other stacks: about −0.25 V from a 1 nm cap, of which an unknown share reached the interface (Van Elshocht et al., Journal of Vacuum Science and Technology B 27, 209, 2009). No measured shift was compared for Li.", "limits": "There is no silicon channel, gate metal or fixed charge, and the layer was put at the interface by hand. The potentials have no explicit long-range electrostatics. PET-MAD's energies favour large dipoles more than r²SCAN's do, so it probably exaggerates differences between layers. The slab's free faces can set its gap. The melt's height is fixed by an assumed volume for each oxide, which the added thickness mostly repeats.", "note": "This is one small glass. Its step scatters from glass to glass by 0.6 to 1.2 V, depending on the layer, so only the mean of many is a prediction. A state's shares are as our DFT code divides it among the atoms, and another division would give other shares.", "caution": "Some of these results are doubtful; see the notes after them.", "zero_of_the_shifts": "The blank only adds HfO₂ to HfO₂, which should shift nothing, yet its vacuum step lies 0.26 ± 0.05 V from that of the stack with no layer, for an unknown cause. So the zero of these shifts is unsure by about that much, and those from the blank were mostly more negative than the measured ones.", "threshold_shift_of_all_cells_V": {"mean": -0.614, "standard_error": 0.071, "cells": 128, "mean_from_the_stack_with_no_layer": -0.349}, "r2SCAN": {"vacuum_step_hafnia_less_silica_eV": -1.553, "slab_gap_eV": 4.091, "highest_filled_state_shares": {"O": 0.94, "Si": 0.03, "Hf": 0.0, "Dy": 0.03, "Li": 0.0}, "lowest_empty_state_shares": {"O": 0.4, "Si": 0.0, "Hf": 0.6, "Dy": 0.0, "Li": 0.0}, "threshold_shift_V": -0.269, "largest_force_left_eV_per_angstrom": 0.104, "dopants": {"Dy": {"effective_coordination_number": 4.82, "oxygen_bond_angstrom": 2.236, "share_of_its_oxygens_on_Si": 0.61, "share_of_its_oxygens_on_Hf": 0.56}, "Li": {"effective_coordination_number": 3.37, "oxygen_bond_angstrom": 1.965, "share_of_its_oxygens_on_Si": 0.57, "share_of_its_oxygens_on_Hf": 0.57}}, "Si_O_Si_bridges": 40, "oxygens_on_one_Si": 16, "O_O_bonds": 0}, "structure_from_the_learned_potentials": {"cell_angstrom": [10.5, 10.5, 28.0], "elements": "O O Si O O O O O O Si Si Si Si O O Si O Si O O O Si Si O O Si O O Si O O O O Si O Si Si O O Si O O O O O O O O Si O O O Si O O O O Si Si Si Si O Si Si O O O O O Si O O Hf O O Hf O Hf Hf O O O Hf Hf O O Hf O Hf O Hf O O O Hf O Hf O O O O O Hf O O O O O O O O O O O O O O O O Hf O O Hf Hf O O O Hf O O Hf Hf O O O Hf O O Hf Hf O Hf Hf Hf Dy O O O Li Dy Dy Li O Dy O O O O Li Li", "tags": "1100100101001000111011101110101010011110011010010110010101100001001110102121212121212111222222121111122122221112111121111112112222112222122121221111111111111111", "positions_angstrom": [[1.731, 2.579, 13.079], [4.295, 8.712, 9.81], [0.344, 5.976, 6.135], [9.718, 9.804, 5.324], [5.042, 2.045, 10.279], [4.152, 6.838, 7.822], [7.251, 0.693, 5.208], [7.943, 5.225, 11.723], [0.529, 8.757, 7.442], [7.32, 0.322, 11.138], [0.458, 9.596, 8.814], [3.5, 6.407, 6.395], [4.026, 5.668, 10.87], [6.832, 5.11, 6.685], [0.654, 3.058, 7.867], [5.507, 4.121, 6.554], [7.002, 10.273, 9.671], [9.011, 8.526, 10.977], [7.811, 5.529, 9.066], [6.113, 8.684, 7.828], [6.259, 5.74, 16.491], [4.229, 3.023, 9.253], [7.244, 6.039, 10.505], [4.323, 5.068, 5.938], [6.114, 1.561, 16.172], [2.576, 1.265, 13.501], [1.577, 6.151, 14.077], [5.189, 3.599, 8.062], [1.304, 2.036, 8.924], [5.562, 2.706, 5.682], [5.61, 6.014, 10.554], [8.28, 10.356, 7.411], [5.901, 0.235, 11.978], [6.818, 10.139, 8.094], [4.544, 0.043, 5.292], [3.21, 6.0, 13.931], [4.961, 1.594, 11.828], [2.849, 8.585, 12.071], [9.622, 9.242, 9.666], [5.759, 1.071, 5.845], [3.595, 9.379, 7.442], [2.922, 2.187, 8.734], [7.831, 1.798, 11.188], [9.48, 6.137, 7.065], [3.889, 5.773, 12.486], [8.721, 3.647, 7.415], [3.735, 7.748, 5.433], [1.672, 9.048, 9.736], [0.486, 8.895, 5.808], [0.946, 2.242, 10.494], [7.753, 7.587, 10.605], [1.92, 6.02, 6.613], [4.563, 8.34, 8.246], [9.889, 3.361, 12.488], [1.916, 9.595, 5.363], [3.742, 4.227, 10.21], [0.292, 7.362, 5.239], [2.85, 8.266, 10.524], [7.758, 1.467, 15.894], [8.717, 0.44, 5.94], [3.476, 9.358, 5.814], [0.119, 4.393, 5.656], [10.071, 3.192, 6.65], [0.854, 3.193, 11.82], [9.642, 1.796, 5.938], [0.574, 0.648, 8.438], [2.91, 6.663, 10.25], [1.266, 4.706, 11.529], [5.401, 2.703, 12.913], [8.234, 5.179, 7.552], [8.333, 9.747, 11.919], [5.866, 0.78, 7.441], [6.716, 5.994, 21.265], [8.114, 1.294, 14.335], [4.967, 7.108, 20.974], [4.909, 3.142, 14.995], [6.715, 4.622, 22.738], [5.11, 5.149, 18.348], [1.469, 3.331, 22.366], [3.89, 7.278, 14.73], [3.218, 4.622, 22.736], [6.686, 6.073, 19.254], [8.467, 8.581, 22.361], [5.356, 1.893, 18.047], [1.47, 9.836, 20.779], [1.456, 7.834, 16.993], [5.489, 7.602, 15.909], [2.933, 8.559, 19.102], [3.216, 5.994, 21.263], [3.216, 9.872, 22.737], [10.217, 0.748, 21.261], [10.217, 4.624, 22.738], [3.217, 2.181, 22.792], [6.717, 7.431, 22.79], [1.108, 9.352, 18.636], [1.468, 4.586, 20.782], [8.052, 4.862, 15.991], [6.991, 8.584, 18.466], [8.387, 2.725, 16.746], [1.732, 10.473, 13.89], [10.402, 3.166, 18.948], [8.465, 4.586, 20.783], [8.467, 3.33, 22.365], [10.319, 6.057, 19.193], [10.217, 2.183, 22.79], [3.216, 7.43, 22.788], [4.967, 1.859, 20.975], [10.217, 7.434, 22.789], [4.588, 9.32, 16.628], [9.722, 8.489, 18.548], [9.456, 5.335, 14.629], [8.465, 9.836, 20.777], [4.092, 0.593, 18.781], [3.112, 5.371, 18.992], [1.599, 0.024, 17.229], [0.003, 8.444, 14.703], [8.466, 7.11, 20.974], [4.484, 3.479, 17.087], [8.486, 4.837, 17.97], [8.444, 3.105, 18.906], [6.348, 3.457, 18.838], [7.038, 1.005, 19.015], [8.431, 10.036, 18.523], [6.717, 0.745, 21.265], [10.136, 0.438, 19.182], [4.694, 7.109, 17.82], [10.216, 9.874, 22.731], [1.468, 8.581, 22.362], [4.967, 9.832, 20.78], [1.468, 1.862, 20.974], [8.443, 6.852, 18.532], [1.114, 4.668, 18.632], [4.968, 4.584, 20.78], [6.718, 2.181, 22.791], [6.718, 9.872, 22.736], [4.968, 8.578, 22.364], [3.602, 4.627, 14.743], [8.467, 1.862, 20.974], [3.217, 0.745, 21.266], [0.262, 6.746, 15.744], [1.467, 7.111, 20.973], [4.749, 9.058, 18.668], [10.216, 5.996, 21.266], [4.968, 3.33, 22.363], [10.175, 5.692, 12.53], [6.827, 3.838, 14.743], [6.915, 8.351, 14.826], [8.871, 6.846, 16.576], [1.142, 8.821, 12.89], [8.622, 9.484, 14.383], [7.785, 3.172, 12.779], [4.413, 9.509, 12.195], [1.055, 5.008, 16.692], [2.428, 9.434, 15.692], [3.526, 1.672, 14.768], [8.339, 0.059, 16.536], [10.084, 7.826, 11.926], [3.529, 0.927, 12.201], [2.836, 7.022, 18.017], [1.76, 4.069, 15.18]]}, "structure_after_r2SCAN": {"cell_angstrom": [10.5, 10.5, 28.0], "elements": "O O Si O O O O O O Si Si Si Si O O Si O Si O O O Si Si O O Si O O Si O O O O Si O Si Si O O Si O O O O O O O O Si O O O Si O O O O Si Si Si Si O Si Si O O O O O Si O O Hf O O Hf O Hf Hf O O O Hf Hf O O Hf O Hf O Hf O O O Hf O Hf O O O O O Hf O O O O O O O O O O O O O O O O Hf O O Hf Hf O O O Hf O O Hf Hf O O O Hf O O Hf Hf O Hf Hf Hf Dy O O O Li Dy Dy Li O Dy O O O O Li Li", "tags": "1100100101001000111011101110101010011110011010010110010101100001001110102121212121212111222222121111122122221112111121111112112222112222122121221111111111111111", "positions_angstrom": [[1.793, 2.757, 13.001], [4.29, 8.729, 9.808], [0.344, 5.976, 6.135], [9.718, 9.804, 5.324], [5.058, 2.059, 10.22], [4.152, 6.838, 7.822], [7.251, 0.693, 5.208], [7.926, 5.292, 11.687], [0.529, 8.757, 7.442], [7.311, 0.388, 11.103], [0.458, 9.596, 8.814], [3.5, 6.407, 6.395], [4.019, 5.682, 10.785], [6.832, 5.11, 6.685], [0.654, 3.058, 7.867], [5.507, 4.121, 6.554], [6.976, 10.274, 9.669], [8.968, 8.581, 10.933], [7.833, 5.557, 9.058], [6.113, 8.684, 7.828], [6.305, 5.879, 16.317], [4.215, 3.02, 9.218], [7.224, 6.09, 10.464], [4.323, 5.068, 5.938], [6.148, 1.659, 16.059], [2.567, 1.391, 13.402], [1.596, 6.205, 13.925], [5.189, 3.599, 8.062], [1.315, 2.029, 8.902], [5.562, 2.706, 5.682], [5.596, 6.034, 10.456], [8.28, 10.356, 7.411], [5.905, 0.306, 11.965], [6.818, 10.139, 8.094], [4.544, 0.043, 5.292], [3.231, 6.077, 13.823], [4.958, 1.651, 11.773], [2.859, 8.605, 12.057], [9.595, 9.266, 9.62], [5.759, 1.071, 5.845], [3.595, 9.379, 7.442], [2.929, 2.168, 8.689], [7.821, 1.862, 11.092], [9.48, 6.137, 7.065], [3.912, 5.795, 12.394], [8.721, 3.647, 7.415], [3.735, 7.748, 5.433], [1.655, 9.063, 9.755], [0.486, 8.895, 5.808], [0.981, 2.24, 10.474], [7.706, 7.645, 10.573], [1.92, 6.02, 6.613], [4.563, 8.34, 8.246], [9.907, 3.41, 12.406], [1.916, 9.595, 5.363], [3.716, 4.23, 10.162], [0.292, 7.362, 5.239], [2.844, 8.276, 10.511], [7.779, 1.58, 15.736], [8.717, 0.44, 5.94], [3.476, 9.358, 5.814], [0.119, 4.393, 5.656], [10.071, 3.192, 6.65], [0.865, 3.273, 11.727], [9.642, 1.796, 5.938], [0.574, 0.648, 8.438], [2.892, 6.685, 10.195], [1.215, 4.778, 11.35], [5.398, 2.789, 12.821], [8.234, 5.179, 7.552], [8.331, 9.819, 11.872], [5.866, 0.78, 7.441], [6.803, 6.151, 21.066], [8.118, 1.391, 14.177], [5.054, 7.264, 20.776], [4.921, 3.231, 14.886], [6.802, 4.778, 22.539], [5.191, 5.287, 18.174], [1.556, 3.487, 22.167], [3.913, 7.363, 14.597], [3.305, 4.778, 22.537], [6.774, 6.217, 19.066], [8.555, 8.737, 22.162], [5.405, 2.032, 17.934], [1.557, 9.992, 20.58], [1.526, 7.944, 16.829], [5.53, 7.736, 15.739], [3.003, 8.68, 18.937], [3.303, 6.151, 21.064], [3.304, 10.028, 22.538], [10.304, 0.904, 21.062], [10.304, 4.78, 22.539], [3.305, 2.337, 22.593], [6.805, 7.587, 22.591], [1.181, 9.48, 18.445], [1.556, 4.742, 20.583], [8.085, 4.968, 15.833], [7.051, 8.734, 18.297], [8.434, 2.832, 16.576], [1.659, 10.637, 13.756], [10.482, 3.309, 18.785], [8.553, 4.742, 20.584], [8.555, 3.487, 22.166], [10.412, 6.2, 18.993], [10.304, 2.339, 22.591], [3.304, 7.587, 22.589], [5.054, 2.016, 20.776], [10.304, 7.59, 22.59], [4.614, 9.448, 16.449], [9.787, 8.628, 18.348], [9.495, 5.404, 14.49], [8.553, 9.992, 20.578], [4.109, 0.747, 18.652], [3.192, 5.521, 18.808], [1.659, 0.134, 17.034], [0.101, 8.558, 14.569], [8.554, 7.267, 20.775], [4.534, 3.601, 16.967], [8.566, 4.968, 17.787], [8.529, 3.235, 18.723], [6.438, 3.604, 18.667], [7.108, 1.145, 18.843], [8.501, 10.165, 18.35], [6.804, 0.901, 21.066], [10.208, 0.582, 18.986], [4.779, 7.255, 17.663], [10.304, 10.03, 22.532], [1.556, 8.737, 22.163], [5.054, 9.989, 20.582], [1.556, 2.019, 20.776], [8.52, 6.986, 18.338], [1.196, 4.798, 18.438], [5.055, 4.74, 20.581], [6.805, 2.337, 22.592], [6.805, 10.028, 22.538], [5.055, 8.735, 22.165], [3.614, 4.712, 14.649], [8.554, 2.018, 20.775], [3.304, 0.902, 21.067], [0.318, 6.848, 15.59], [1.554, 7.267, 20.774], [4.805, 9.195, 18.487], [10.303, 6.152, 21.067], [5.055, 3.486, 22.164], [10.164, 5.759, 12.409], [6.839, 3.914, 14.636], [6.967, 8.452, 14.654], [8.923, 6.98, 16.385], [1.118, 8.955, 12.772], [8.69, 9.595, 14.278], [7.8, 3.236, 12.689], [4.425, 9.564, 12.044], [1.108, 5.114, 16.505], [2.456, 9.529, 15.489], [3.549, 1.741, 14.658], [8.384, 0.176, 16.366], [10.053, 7.893, 11.872], [3.513, 1.003, 12.11], [2.921, 7.164, 17.836], [1.722, 4.172, 14.935]]}, "notes_on_the_results": {"known_limit": "Where our DFT code holds a lanthanide's 4f shell in the core, it uses pslibrary's PAW files with an added f projector. That projector was set by agreement with VASP, so a repeat in VASP isn't wholly independent. "}, "run_times": ["melt and quench of 2 cells with the learned potential PET-MAD, 64 runs (160 atoms): 2,082 to 7,195 s each on 4 vCPUs (AMD EPYC, Intel Xeon).", "r²SCAN relaxation in our DFT code, 128 runs (160 atoms): 103 to 866 s each on 16 vCPUs (AMD EPYC, Intel Xeon).", "HSE06 single point in our DFT code, 4 runs (160 atoms): 633 to 886 s each on 16 vCPUs (AMD EPYC, Intel Xeon)."]}